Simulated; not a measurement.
{"title": "A matched pair for the selective deposition of HfO₂: HfCl₄, with SiMe₃(NMe₂) as the inhibitor, on Cu(111) and on HfO₂", "precursor": "HfCl₄ [hafnium tetrachloride]", "inhibitor": "SiMe₃(NMe₂) [(dimethylamino)trimethylsilane]", "co-reactant": "H₂O [water]", "series": ["Selective deposition: each precursor, after SiMe₃(NMe₂) [(dimethylamino)trimethylsilane], on two surfaces. The first is bare Cu(111), and the second is amorphous HfO₂ with 6.7 OH per nm²", "Selective deposition: HfCl₄ [hafnium tetrachloride], after each inhibitor, on two surfaces. The first is bare Cu(111), and the second is amorphous HfO₂ with 6.7 OH per nm²", "Selective deposition: HfCl₄ [hafnium tetrachloride], after SiMe₃(NMe₂) [(dimethylamino)trimethylsilane], on two surfaces. The first is bare Cu(111), and the second is each member in turn"], "method": "Plane-wave PAW DFT, on periodic slabs. Learned potentials quenched any glass and proposed the poses and paths, and r²SCAN+rVV10 refined the lowest, so it gives the structures, bond lengths and charges. The other functionals' energies are single points on those structures, with hybrids only where the slab has a gap. A lower pose or path may exist, and only a few sorts of first reaction were searched. On a layer those were up to three sorts at what is left of the surface, and one attack on the inhibitor.", "known_errors": "Such calculations failed our test of whether they predict a measured selectivity. A kinetic rule, which we fixed beforehand, turned their energies into a call of growth on one surface, on the other, or with no selectivity. It was right for 22 of 50 published cases (44%), where always saying “no selectivity” is right for 25. Of the 25 selective cases it got 6 and had 3 backwards, and it called 9 of the other 25 selective. Where all the functionals agreed it was right for 19 of 38. On 24 further cases it got 11, as does that same guess. This tests the slabs, the energies and that rule together, and says nothing of any one energy's accuracy. The simpler comparisons of rates that are given here weren't tested themselves, and neither they nor the methods' agreement should be read as a forecast of whether or where a film grows. Each surface is one small, ideal patch, which is taken to stay as it is. A rate is that of the most reactive site that was found, however scarce, so a face with few such sites can seem as reactive as one with many. Steps, grain boundaries, dirt, later reactions, the precursor's decomposition in the gas and the growth of nuclei are left out, so a ratio of first steps' rates isn't a film's selectivity. This method's transition states missed our check against measurements: r²SCAN+rVV10 put 18 of 19, mostly of small molecules on silicon and metals, lower against the gas than experiments do, and was off by 0.38 eV on average (76% of their mean size, or 3.7 decades in a rate at 250 °C), and rev-vdW-DF2 by 0.30 eV (59%). A second check judged r²SCAN+rVV10's mean errors by pass marks that we fixed beforehand. Its measurements are mostly of small molecules, and its desorptions mostly of weakly bound ones, near 200 K. The 55 free-energy barriers to desorption from metals were 22% off, mostly too high, which passes, but is no better than guessing one value for all (rev-vdW-DF2 was 30% off, mostly too low, and misses). Without Au and Ag r²SCAN+rVV10's error is 32%, which would miss. The 31 on bare oxides and graphite were 18% off, which passes (rev-vdW-DF2 was 29% off, and misses). The 20 prefactors of desorption were 1.5 decades off, mostly too high, which only just passes, but is no better than guessing one value for all. The 16 free-energy barriers to a first reaction on metals were 26% off, mostly too low, which misses (rev-vdW-DF2 was 26% off, mostly too low, and misses). The 14 free-energy barriers to a layer's decomposition on metals were 51% off, mostly too high, which misses, and is no better than guessing one value for all (rev-vdW-DF2 was 50% off, and misses). The worst was four times too high, in a perfect layer that left its fragments no free site, and 3 more layers gave no value. The 10 chances that a precursor reacts at a collision were 4.2 decades off, too high in 8, which misses, and is no better than guessing one value for all (rev-vdW-DF2 was 4.0 decades off, too high in 8, and misses). About half of those references are our estimates from the dose that saturates a face, whereas the calculation is for its best site. The 12 chances that H₂ or CH₄ reacts at a collision with a metal were 1.6 decades off, too high in 12, which passes (rev-vdW-DF2 was 1.0 decades off, too high in 10, and passes). The 43 full layers' densities were 27% off, which misses. On metals the outcome was right for 42 of 43 molecules that react on heating, and 18 of 27 that leave whole, which misses. Another 5 of its slowest cases hadn't ended. No rate was checked for a precursor of Mo, Ru or Hf, on a native oxide, or for any precursor on a layer.", "definitions": "Energies are electronic ones, in eV, with no zero-point term. A binding energy, a top and a reaction energy count from the surface and the molecule apart, and are negative where they lie lower. A reaction's top is its highest saddle, or what stands in for one, and its products may lie higher still. Its barrier is that top above the whole molecule's bound state, as it's given. No barrier was searched between that state and the gas or a path's start, so the desorption barrier is taken as the binding's size. A reaction's values are those of the site where its path was followed, and its product may lie lower at another. A table of the fastest reaction's rates takes each method's own fastest at each temperature. But on a layer each reaction's way in from the gas was followed too, and gives the top where it's the harder step. A layer's loss counts from the intact layer, with any co-reactant apart. It's that of one of the better-held molecules, so a weaker one may go sooner, and the last ones later. A method that has no value for it is given r²SCAN+rVV10's in the fates. Those and the uptakes are a freshly dosed layer's, before any co-reactant. A star marks what is bound to the surface, and ·H a molecule or ligand that has taken up a hydrogen.", "rates": {"about": "Rates are by transition-state theory, from each named method's energies on r²SCAN+rVV10's structures, with a value for each temperature. The spread is the range of the methods' logarithms. rev-vdW-DF2 and optB88-vdW are close kin, so their agreement shows little. Gases are ideal, with their translation, rigid rotation, symmetry number and spin. Calculated vibrations are r²SCAN+rVV10's harmonic ones, of the whole molecule and of the surface's light atoms that it engages. A small imaginary one counts as real, and any under 50 cm⁻¹ is raised to that. Vibrations from the clean face are r²SCAN+rVV10's harmonic ones for the same sort of state without the inhibitor, so they leave out any entropy that crowding takes. Estimated vibrations come from a rule of ours, which turns a gas's rigid motions into soft vibrations and is fitted to calculated ones, so their prefactors are only typical ones. On 919 calculated states, most of them outside that fit, it misses the free energy's thermal part by 12% on average (about 13-fold in a rate at 280 °C), and by far more with bulky ligands, so it's shifted to match a like calculated state where there is one. Every site is taken to cover 0.2 nm², to match the calculated one, to ignore its neighbours and to trap each molecule that strikes it while it's empty. Desorption follows from that by detailed balance. “At once” marks a constant over kT/h, about 10¹³ s⁻¹, where this theory fails and no spread is given. A reaction's rate is how fast an unreacted site is converted for good, if that were its only reaction. A product can fall back until its by-product leaves, or until a further step uses it up, which is assumed to take a second. Only the time that a site spends unreacted is counted, so a rate can exceed that step's. A layer's group that leaves as a molecule counts as lost only once it's in the gas. An H atom that splits off an arriving molecule on a metal is assumed not to return. The rate includes the wait for a molecule, so it can't exceed the collisions, and methods that all reach that limit may still differ on the barrier. Tunnelling, other conformers and a weakly bound molecule's free gliding are left out, so the spread isn't the whole error. These are single steps on an ideal face, and not rates of growth.", "celsius": [150, 250, 350], "pressures_Pa": {"precursor": 10, "inhibitor": 100, "co-reactant": 100}}, "surfaces": {"Cu(111)": {"is": "bare Cu(111)", "work_function_eV": {"r²SCAN+rVV10": 4.93}}, "HfO₂": {"is": "amorphous HfO₂ with 6.7 OH per nm²", "note": "This is one patch of 1.2 nm² of one glass, whose sites differ from each other and from other patches'.", "slab's_band_edges_from_the_vacuum_eV": {"r²SCAN+rVV10": {"highest_filled": -5.69, "lowest_empty": -1.4}, "HSE06-D3(BJ)": {"highest_filled": -6.39, "lowest_empty": -1.07}}}}, "precursor_on_the_clean_surfaces": {"Cu(111)": {"cell": "0.88 nm², 64 atoms before the gas, 4×4 k-points and 510 eV", "whole_molecule": {"held_by": "4 bonds between its Hf and the face's Cu and 3 bonds between its Cl and the face's Cu", "shortest_distances_Å": {"its Hf to the face's Cu": 2.51, "its Cl to the face's Cu": 2.43}, "its_most_stretched_bond": "Hf–Cl, by 8%", "bader_charge_of_the_bound_molecule_e": -0.3, "binding_energy_eV": {"r²SCAN+rVV10": -1.24, "rev-vdW-DF2": -0.72, "optB88-vdW": -0.78, "spread": "0.52 eV (42%)"}, "vibrations": "calculated", "desorption": {"log10_prefactor_per_second_at_250_C": 16.5, "log10_rate_constant_per_second": {"r²SCAN+rVV10": [3.0, 5.6, 7.4], "rev-vdW-DF2": [9.2, 10.6, 11.6], "optB88-vdW": [8.5, 10.1, 11.1], "spread": [6.2, 5.0, 4.2]}}}, "fastest_reaction_by_r²SCAN+rVV10_at_250_C": {"equation": "HfCl₄ → HfCl₃* + Cl*", "doubts": ["Some of these results are doubtful; see the notes after them."], "sort": "scission of its Hf–Cl bond", "lengths_at_its_top_Å": {"Hf–Cl, parting": 2.95}, "bader_charge_of_the_gas's_atoms_at_its_end_e": -0.21, "reaction_energy_eV": {"r²SCAN+rVV10": -1.19, "rev-vdW-DF2": -0.71, "optB88-vdW": -0.77, "spread": "0.48 eV (40%)"}, "vibrations": "calculated", "log10_prefactor_per_second_at_250_C": 12.8, "notes_on_the_results": {"doubts": ["By r²SCAN+rVV10 at 250 °C its product mostly falls back, so its rate rests on the assumed further step, and would be higher if that is quicker, as when its parts move apart on the metal or one of them desorbs."]}}}, "HfO₂": {"cell": "1.19 nm², 105 atoms before the gas, 1×1 k-points and 540 eV", "whole_molecule": {"held_by": "2 bonds between its Hf and the face's O, 1 bond between its Cl and the face's Hf and 2 hydrogen bonds between its Cl and the face's H", "shortest_distances_Å": {"its Hf to the face's O": 2.13, "its Cl to the face's Hf": 2.75, "its Cl to the face's H": 2.24}, "its_most_stretched_bond": "Hf–Cl, by 9%", "bader_charge_of_the_bound_molecule_e": -0.12, "binding_energy_eV": {"r²SCAN+rVV10": -2.85, "rev-vdW-DF2": -2.36, "optB88-vdW": -2.59, "HSE06-D3(BJ)": -3.03, "ωB97M-V": -3.01, "spread": "0.67 eV (24%)"}, "vibrations": "calculated", "desorption": {"log10_prefactor_per_second_at_250_C": 17.6, "log10_rate_constant_per_second": {"r²SCAN+rVV10": [-15.0, -8.7, -4.5], "rev-vdW-DF2": [-9.2, -4.1, -0.6], "optB88-vdW": [-11.9, -6.3, -2.5], "HSE06-D3(BJ)": [-17.2, -10.5, -6.0], "ωB97M-V": [-16.9, -10.3, -5.9], "spread": [8.0, 6.4, 5.4]}}}, "fastest_reaction_by_r²SCAN+rVV10_at_250_C": {"equation": "O–H* + HfCl₄ → O–HfCl₃* + HCl", "sort": "exchange of its Cl with the face's O–H", "lengths_at_its_top_Å": {"O–H, parting": 1.39, "H–Cl, forming": 1.43, "Hf–O, forming": 1.88}, "reaction_energy_with_the_by_product_in_the_gas_eV": {"r²SCAN+rVV10": -1.53, "rev-vdW-DF2": -1.23, "optB88-vdW": -1.38, "HSE06-D3(BJ)": -1.68, "ωB97M-V": -1.65, "spread": "0.45 eV (29%)"}, "desorption_barrier_of_the_by_product_eV": {"r²SCAN+rVV10": 0.39, "rev-vdW-DF2": 0.37, "optB88-vdW": 0.41, "HSE06-D3(BJ)": 0.42, "ωB97M-V": 0.34, "spread": "0.08 eV (21%)"}, "vibrations": "calculated", "log10_prefactor_per_second_at_250_C": 12.5}, "other_reactions": [{"equation": "HfCl₄ → HfCl₃* + Cl*", "r²SCAN+rVV10": {"reaction_energy_eV": -2.65}, "notes_on_the_results": {"doubts": ["At 250 °C its product mostly falls back."]}}]}}, "inhibitor_on_the_clean_surfaces": {"Cu(111)": {"cell": "0.88 nm², 64 atoms before the gas, 4×4 k-points and 510 eV", "whole_molecule": {"held_by": "no bond or hydrogen bond, going by distances", "shortest_distances_Å": {"its N to the face's Cu": 2.36}, "its_most_stretched_bond": "Si–N, by 4%", "bader_charge_of_the_bound_molecule_e": 0.0, "binding_energy_eV": {"r²SCAN+rVV10": -0.93, "rev-vdW-DF2": -0.66, "optB88-vdW": -0.81, "spread": "0.27 eV (29%)"}, "vibrations": "calculated", "desorption": {"log10_prefactor_per_second_at_250_C": 18.0, "log10_rate_constant_per_second": {"r²SCAN+rVV10": [7.8, 9.7, 11.0], "rev-vdW-DF2": [11.0, 12.4, "at once"], "optB88-vdW": [9.2, 10.9, 12.0], "spread": [3.2, 2.7, null]}}}, "fastest_reaction_by_r²SCAN+rVV10_at_250_C": {"equation": "SiMe₃(NMe₂) → C₅H₁₄NSi* + H*, by C–H scission", "doubts": ["Some of these results are doubtful; see the notes after them."], "sort": "scission of one of its C–H bonds", "lengths_at_its_top_Å": {"C–H, parting": 2.1}, "bader_charge_of_the_gas's_atoms_at_its_end_e": -0.26, "reaction_energy_eV": {"r²SCAN+rVV10": -0.37, "rev-vdW-DF2": -0.09, "optB88-vdW": -0.17, "spread": "0.28 eV (76%)"}, "vibrations": "calculated", "log10_prefactor_per_second_at_250_C": 13.2, "notes_on_the_results": {"doubts": ["By r²SCAN+rVV10 at 250 °C its H could return within a second, so its rate holds only if that H is carried off."]}}, "other_reactions": [{"equation": "SiMe₃(NMe₂) → SiMe₃* + NMe₂*", "r²SCAN+rVV10": {"reaction_energy_eV": -0.45}}]}, "HfO₂": {"cell": "1.19 nm², 105 atoms before the gas, 1×1 k-points and 540 eV", "whole_molecule": {"held_by": "1 bond between its N and the face's Hf", "shortest_distances_Å": {"its N to the face's Hf": 2.73}, "its_most_stretched_bond": "Si–N, by 4%", "bader_charge_of_the_bound_molecule_e": 0.02, "binding_energy_eV": {"r²SCAN+rVV10": -1.17, "rev-vdW-DF2": -0.89, "optB88-vdW": -1.18, "HSE06-D3(BJ)": -1.27, "ωB97M-V": -1.31, "spread": "0.42 eV (36%)"}, "vibrations": "calculated", "desorption": {"log10_prefactor_per_second_at_250_C": 19.3, "log10_rate_constant_per_second": {"r²SCAN+rVV10": [6.9, 9.3, 10.9], "rev-vdW-DF2": [10.4, 12.1, "at once"], "optB88-vdW": [6.9, 9.3, 10.9], "HSE06-D3(BJ)": [5.8, 8.4, 10.1], "ωB97M-V": [5.3, 8.0, 9.8], "spread": [5.1, 4.1, null]}}}, "fastest_reaction_by_r²SCAN+rVV10_at_250_C": {"equation": "O–H* + SiMe₃(NMe₂) → O–SiMe₃* + HNMe₂", "sort": "exchange of its NMe₂ with the face's O–H", "lengths_at_its_top_Å": {"O–H, parting": 1.67, "H–N, forming": 1.04, "Si–O, forming": 1.85}, "reaction_energy_with_the_by_product_in_the_gas_eV": {"r²SCAN+rVV10": -0.96, "rev-vdW-DF2": -0.85, "optB88-vdW": -0.94, "HSE06-D3(BJ)": -1.02, "ωB97M-V": -0.95, "spread": "0.17 eV (18%)"}, "desorption_barrier_of_the_by_product_eV": {"r²SCAN+rVV10": 0.95, "rev-vdW-DF2": 0.84, "optB88-vdW": 1.01, "HSE06-D3(BJ)": 0.97, "ωB97M-V": 0.93, "spread": "0.17 eV (18%)"}, "vibrations": "calculated", "log10_prefactor_per_second_at_250_C": 11.8}, "other_reactions": [{"equation": "SiMe₃(NMe₂) → SiMe₃* + NMe₂*, with further changes of bonds", "doubts": ["Some of these results are doubtful; see the notes after them."], "r²SCAN+rVV10": {"reaction_energy_eV": -1.41}, "notes_on_the_results": {"doubts": ["Bonds other than its own changed too, and the energies include that.", "Its reaction energy is that of a lower form of the product, to which no way was calculated."]}}]}}, "inhibitor_layers": {"Cu(111)": {"form": "a layer of SiC₅H₁₄N from SiMe₃(NMe₂), held by C–Cu bonds (SiMe₃(NMe₂) → SiC₅H₁₄N* + ½ H₂)", "height_Å": 6.2, "bonds_to_the_face": {"C–Cu": {"for_each_molecule": 1.5, "mean_Å": 2.17}, "N–Cu": {"for_each_molecule": 0.2, "mean_Å": 2.19}}, "widest_opening_from_above_Å": 0.5, "widest_opening_with_one_missing_Å": 5.2, "energy_of_adding_the_first_eV": {"r²SCAN+rVV10": -0.1, "rev-vdW-DF2": 0.21, "optB88-vdW": 0.15, "spread": "0.31 eV (310%)"}, "notes_on_the_results": {"doubts": ["By r²SCAN+rVV10 this form wouldn't be taken up in 100 s at 100 Pa and then stay for a second, between 100 and 300 °C, so the layer may not form.", "At 200 °C, with the inhibitor at 100 Pa and what it gives off at 0.1 Pa, this layer's free energy is about 2.2 eV a cell above that of the clean face, by r²SCAN+rVV10 and a lone molecule's thermal terms. So it would fill only with more of the inhibitor, or less of that gas."]}}, "HfO₂": {"height_Å": 3.5, "bonds_to_the_face": {"Si–O": {"for_each_molecule": 1.0, "mean_Å": 1.66}}, "share_of_the_face_hidden_from_above": 0.76, "widest_opening_from_above_Å": 3.5, "widest_opening_with_one_missing_Å": 5.1, "face's_protons_left_in_the_cell": {"O–H": 5}, "energy_of_adding_the_first_eV": {"r²SCAN+rVV10": -1.02, "rev-vdW-DF2": -0.89, "optB88-vdW": -1.01, "HSE06-D3(BJ)": -1.08, "ωB97M-V": -1.03, "spread": "0.19 eV (19%)"}, "loss_by_heat": {"equation": "C₃H₉OSi* + H* → C₃H₁₀OSi", "note": "In r²SCAN+rVV10 its top is crossed far faster than this, and the rate is set by the escape of what leaves.", "reaction_energy_with_the_by_product_adsorbed_eV": {"r²SCAN+rVV10": 0.79, "rev-vdW-DF2": 0.72, "optB88-vdW": 0.72, "HSE06-D3(BJ)": 0.78, "ωB97M-V": 0.82, "spread": "0.10 eV (13%)"}, "reaction_energy_with_the_by_product_in_the_gas_eV": {"r²SCAN+rVV10": 2.28, "rev-vdW-DF2": 2.02, "optB88-vdW": 2.25, "HSE06-D3(BJ)": 2.31, "ωB97M-V": 2.36, "spread": "0.34 eV (15%)"}, "vibrations": "calculated", "log10_rate_per_molecule_per_second": {"r²SCAN+rVV10": [-7.8, -2.8, 0.5], "rev-vdW-DF2": [-4.7, -0.3, 2.6], "optB88-vdW": [-7.4, 0.8], "HSE06-D3(BJ)": [-8.2, -3.1, 0.3], "ωB97M-V": [-8.7, -3.6, -0.1]}}, "loss_by_H₂O": {"equation": "C₃H₉OSi* + H₂O → C₃H₁₀OSi + OH*", "reaction_energy_with_the_by_product_in_the_gas_eV": {"r²SCAN+rVV10": 0.47, "rev-vdW-DF2": 0.45, "optB88-vdW": 0.6, "HSE06-D3(BJ)": 0.62, "ωB97M-V": 0.55, "spread": "0.17 eV (36%)"}, "vibrations": "calculated", "log10_rate_per_molecule_per_second": {"r²SCAN+rVV10": [0.6, 1.0], "rev-vdW-DF2": [0.1, 0.3, 0.5], "optB88-vdW": [0.1, 0.5, 0.7], "HSE06-D3(BJ)": [-0.7, -0.3, 0.0], "ωB97M-V": [-0.4, 0.3, 0.5]}}}}, "precursor_on_a_full_layer": {"Cu(111)": "It wasn't calculated, since this layer isn't shown to stay at any of these temperatures, by any of the methods.", "HfO₂": {"note": "These take the layer as given, though r²SCAN+rVV10 doesn't show it to stay at 350 °C.", "cell": "1.19 nm², with 141 atoms in the slab and its layer, 1×1 k-points and a cutoff of 540 eV", "whole_molecule": {"held_by": "bonding of its Hf to the face's O, bonding of its Cl to the face's Hf and hydrogen bonding of its Cl to the face's H", "shortest_distances_Å": {"its Cl to the face's Hf": 2.89, "its Hf to the face's O": 2.14}, "height_of_its_Hf_above_the_undisturbed_layer's_highest_heavy_atom_Å": -3.2, "bader_charge_of_the_bound_molecule_e": -0.11, "binding_energy_eV": {"r²SCAN+rVV10": -1.27, "rev-vdW-DF2": -0.8, "optB88-vdW": -1.13, "HSE06-D3(BJ)": -1.51, "ωB97M-V": -1.58, "spread": "0.78 eV (61%)"}, "vibrations": "estimated", "desorption": {"log10_prefactor_per_second_at_250_C": 18.9, "log10_rate_constant_per_second": {"r²SCAN+rVV10": [3.9, 6.8, 8.7], "rev-vdW-DF2": [9.5, 11.3, 12.5], "optB88-vdW": [8.1, 9.8], "HSE06-D3(BJ)": [4.5, 6.8], "ωB97M-V": [0.2, 3.8, 6.2]}}}, "fastest_reaction_by_r²SCAN+rVV10_at_250_C": {"equation": "O–H* + HfCl₄ → O–HfCl₃* + HCl", "doubts": ["Some of these results are doubtful; see the notes after them."], "sort": "exchange of its Cl with the face's O–H", "lengths_at_its_top_Å": {"O–H, parting": 1.55, "H–Cl, forming": 1.37, "Hf–O, forming": 2.09}, "reaction_energy_with_the_by_product_in_the_gas_eV": {"r²SCAN+rVV10": -0.61, "rev-vdW-DF2": -0.34, "optB88-vdW": -0.62, "HSE06-D3(BJ)": -0.84, "ωB97M-V": -0.83, "spread": "0.50 eV (82%)"}, "vibrations": "calculated and from the clean face and estimated", "log10_prefactor_per_second_at_250_C": 13.1, "notes_on_the_results": {"doubts": ["Its product is a lower form that another search met, perhaps at another place, and no path to that form was searched."]}}, "other_reactions": [{"equation": "O–[C₃H₉Si]* + HfCl₄ → O–HfCl₃* + [C₃H₉Si]Cl, where the inhibitor's group is in square brackets", "r²SCAN+rVV10": {"reaction_energy_with_the_by_product_in_the_gas_eV": -1.01}}]}}, "precursor_on_a_layer_with_one_molecule_missing": {"Cu(111)": "It wasn't calculated, since this layer isn't shown to stay at any of these temperatures, by any of the methods.", "HfO₂": {"note": "These take the layer as given, though r²SCAN+rVV10 doesn't show it to stay at 350 °C.", "cell": "1.19 nm², with 129 atoms in the slab and its layer, 1×1 k-points and a cutoff of 540 eV", "doubts": ["Some of these results are doubtful; see the notes after them."], "whole_molecule": {"held_by": "bonding of its Hf to the face's O, bonding of its Cl to the face's Hf and hydrogen bonding of its Cl to the face's H", "shortest_distances_Å": {"its Cl to the face's Hf": 2.69, "its Hf to the face's O": 2.03}, "height_of_its_Hf_above_the_undisturbed_layer's_highest_heavy_atom_Å": -3.0, "bader_charge_of_the_bound_molecule_e": -0.18, "binding_energy_eV": {"r²SCAN+rVV10": -2.41, "rev-vdW-DF2": -2.06, "optB88-vdW": -2.37, "HSE06-D3(BJ)": -2.72, "ωB97M-V": -2.61, "spread": "0.66 eV (27%)"}, "vibrations": "estimated", "desorption": {"log10_prefactor_per_second_at_250_C": 18.2, "log10_rate_constant_per_second": {"r²SCAN+rVV10": [-10.3, -4.9, -1.2], "rev-vdW-DF2": [-6.1, -1.5, 1.7], "optB88-vdW": [-9.9, -4.5, -0.9], "HSE06-D3(BJ)": [-14.0, -7.8, -3.6], "ωB97M-V": [-12.7, -6.8, -2.8], "spread": [7.9, 6.3, 5.3]}}}, "other_reactions": [{"equation": "HfCl₄ → HfCl₃* + Cl*", "doubts": ["Some of these results are doubtful; see the notes after them."], "notes_on_the_results": {"doubts": ["At 250 °C its product mostly falls back.", "Its saddle is so flat that the precursor's and the reacting atoms' vibrations show no unstable mode, so it may be only a shoulder."]}}, {"equation": "O–[C₃H₉Si]* + HfCl₄ → O–HfCl₃* + [C₃H₉Si]Cl, where the inhibitor's group is in square brackets", "doubts": ["Some of these results are doubtful; see the notes after them."], "r²SCAN+rVV10": {"reaction_energy_with_the_by_product_in_the_gas_eV": -0.52}, "notes_on_the_results": {"doubts": ["Other bonds changed too, or an inhibitor was pushed up, and the energies include that."]}}], "notes_on_the_results": {"doubts": ["A proton of the surface has already moved in the bound state, from which no path was searched, so a barrier from it is an upper limit, and a rate that waits on it a lower one.", "Other bonds changed too, or an inhibitor was pushed up, and the energies include that."]}}}, "comparison": {"about": "These are calculated steps on ideal slabs, and no forecast of whether or where a film grows, even where the methods agree. A rule that we built on such steps called 22 of 50 published cases of selective deposition rightly (44%), where always saying “no selectivity” gets 25. What follows comes from the same states as the rates above. The precursor's uptake is how often an empty site gains it for at least a second. Where the bound molecule stays that long, every collision is assumed to count, less any that a calculated saddle before that state turns back. Otherwise it's the collisions times the chance of its likeliest reaction that leaves its central atom there. It has a range where a product can fall back or carry that atom off, or where the whole molecule, if it ignored its neighbours, would fill most sites but leaves within a second, as the further step that uses that state up takes a second or no time. Where r²SCAN+rVV10 has a by-product leave within that second, its calculated exit is the further step, and gives no range. By our own criterion the inhibitor stays where a lone molecule takes the layer's form within 100 s at 100 Pa, and then can't return to the gas within a second. A form that loses an H to a metal, or an acidic one to a bare metallic nitride's N or a metal's adsorbed O (whose hop to the metal is assumed), stays instead unless it's over 0.2 eV uphill in free energy, with that H adsorbed or gone as H₂ at 0.1 Pa, and always where we lack the H's energy. The layer is then taken to be complete, unless heat removes one of its molecules, or takes one over the top of a scission on a metal (other than a β hydrogen's), within a second, which may only thin it, and the precursor then has no rate. Nor has it where a form that wouldn't last crosses such a top, or loses one of two fragments other than H, sooner than it returns to the gas. Otherwise, where no form stays the surface is taken to be clean, though a few molecules may still break there, and where only another form does, whose layer wasn't calculated, the precursor has no rate. A layer is full by our own cut-off on what a further molecule gains, and a missing molecule's site is as it was before the inhibitor came. Further bonds, cross-links and reactions of a molecule's leftover ligands are left out, and only a few sorts of loss were searched. A form that has given off a by-product is assumed not to return, though on a hydroxylated oxide it might, by taking a neighbouring OH's proton.", "the_inhibitor's_fate": {"Cu(111)": {"r²SCAN+rVV10": ["doesn't stay", "doesn't stay", "doesn't stay"], "rev-vdW-DF2": ["doesn't stay", "doesn't stay", "doesn't stay"], "optB88-vdW": ["doesn't stay", "doesn't stay", "doesn't stay"]}, "HfO₂": {"r²SCAN+rVV10": ["stays", "stays", "thins or decomposes"], "rev-vdW-DF2": ["stays", "stays", "thins or decomposes"], "optB88-vdW": ["stays", "stays", "thins or decomposes"], "HSE06-D3(BJ)": ["stays", "stays", "thins or decomposes"], "ωB97M-V": ["stays", "stays", "stays"]}}, "log10_of_the_precursor's_uptake_on_Cu(111)_over_that_on_HfO₂": {"without the inhibitor": {"r²SCAN+rVV10": ["-3.0 to 0.0", "-5.5 to 0.0", "-7.2 to 0.0"], "rev-vdW-DF2": ["-8.8 to 0.0", "-10.2 to 0.0", "-11.1 to -0.1"], "optB88-vdW": ["-8.1 to 0.0", "-9.6 to 0.0", "-10.6 to 0.0"], "spread": [5.8, 4.7, 3.9]}}, "at_250_C": {"the inhibitor": "By r²SCAN+rVV10, on Cu(111) the inhibitor doesn't stay, and on HfO₂ it stays. On HfO₂ heat removes a better-held molecule of the layer in about 10^3 s (C₃H₉OSi* + H* → C₃H₁₀OSi, +2.3 eV). What that leaves can differ from the calculated gap. On HfO₂ H₂O removes a better-held molecule of the layer in about 10^-1 s (C₃H₉OSi* + H₂O → C₃H₁₀OSi + OH*, +0.5 eV). What that leaves can differ from the calculated gap. On HfO₂ one more molecule would still lower the free energy, by about 0.8 eV, so a real layer is probably denser, and may block better. The film's own surface is like HfO₂, so in this model further doses of the inhibitor would fare on the film as they do there.", "without the inhibitor": "By r²SCAN+rVV10, on Cu(111) the precursor is taken up by reacting (HfCl₄ → HfCl₃* + Cl*), at about 10^-1 s⁻¹, or at about 10^4 s⁻¹ if that product, which can fall back, is used up at once. On HfO₂ the precursor binds by 2.8 eV and stays, and is assumed to be taken up at every collision, which is an upper limit, as any barrier on its way in is left out. Its calculated uptake is left undecided between the two by all 3 methods."}}, "run_times": {"about": "Measured hours of all the calculations that this pair draws on, most of which other records share. A card is a GPU.", "programs": ["dft", "dft", "PET-MAD-S 1.6.0", "simple-dftd3 1.7"], "r²SCAN+rVV10": {"core_hours": 751.55}, "rev-vdW-DF2": {"core_hours": 64.42}, "optB88-vdW": {"core_hours": 65.64}, "HSE06-D3(BJ)": {"core_hours": 19.51, "card_hours": 0.38}, "ωB97M-V": {"core_hours": 54.76, "card_hours": 0.87}, "searches, and other runs": {"core_hours": 461.33, "card_hours": 0.24}}}